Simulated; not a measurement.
{"formula": "ZnBeTe2", "space_group": "R3m", "property": "refractive index and optical absorption", "method": {"name": "r²SCAN+rVV10 by independent particles, moved to HSE06's gap, without excitons, local fields, phonons or spin–orbit coupling", "program": "dft", "known_error": "In our tests on 54 crystals with direct gaps over 1.2 eV, it missed the refractive index measured below the gap by 3% on average, while Abbe numbers were about a quarter too high, and absorption near the edge was often only half the measured."}, "notes": ["If p, d or f levels of Te form a band edge, spin–orbit coupling mixes them, which can shrink the spread between polarisations.", "The onsets share the error of HSE06's gap. In our tests on 150 semiconductors to which it gave 1 to 4 eV, HSE06 missed the measured gap by 0.3 eV on average, and was up to about 1 eV too narrow in ionic ones.", "The remaining notes are on the crystal's structure and ground state.", "The gap in r²SCAN+rVV10 is typically 20 to 30% too narrow, by our tests.", "With spin–orbit coupling a gap in r²SCAN+rVV10 is usually too narrow, so it needn't be nearer the real one than the gap without."], "caution": "Some of these results are doubtful; see the notes after them.", "values": {"refractive_index_at_long_wavelengths": 2.66, "electronic_permittivity": 7.09, "refractive_index_at_589_nm": 2.85, "refractive_index_at_589_nm_by_polarisation": {"across c": 2.84, "along c": 2.87}, "birefringence_at_long_wavelengths": 0.029, "birefringence_at_589_nm": 0.036, "abbe_number": 12, "onset_of_direct_absorption_at_1_per_μm_eV": 3.15, "onset_above_band_gap_eV": 0.55, "onset_of_direct_absorption_at_10_per_μm_eV": 3.83, "direct_absorption_at_589_nm_per_μm": 0, "efficiency_of_an_ideal_solar_cell_0.5_μm_thick_by_direct_absorption_percent": 2.7}, "structure": {"cell": {"a": 4.146, "c": 20.369}, "sites": [["Zn", "3a", 0, 0, 0], ["Be", "3a", 0, 0, 0.4988], ["Te", "3a", 0, 0, 0.1286], ["Te", "3a", 0, 0, 0.6184]], "relaxed_in": "r²SCAN+rVV10", "starting_structure": "a calculated one from the Alexandria database"}, "ground_state": {"method": "r²SCAN+rVV10", "program": "dft", "energy_above_hull_meV_per_atom": 28, "magnetic_order": "none"}, "notes_on_the_results": {"notes": ["Every transition is moved up by 0.47 eV, which makes the least direct gap 3.02 eV, as in HSE06. The band gap in HSE06 is 2.59 eV, and without phonons nothing is absorbed between the two.", "The transition across r²SCAN+rVV10's least direct gap, at Γ, is allowed: its Kane energy 2|p|²/m is 5.71 eV, as a mean over polarisations (8.6 across c and 0.00 along c). That is summed over the 2 transitions within about 0.03 eV of the lowest.", "Some polarisation reaches 1 per μm at 3.08 eV, and at 3.28 eV all of them do, a spread of 0.20 eV. By axis, it is first reached at 3.08 eV across c and 3.28 eV along c.", "Up to 10 eV, the mean ε₂, smoothed by 0.1 eV, has a peak of 23 at 5.5 eV.", "Sunlight (AM1.5G) offers 5.1 mA/cm² above the band gap of 2.59 eV, of which a film 500 nm thick on a mirror, with no reflection at its front, absorbs 1.3 by direct transitions. With only the radiative loss of a perfect absorber with that gap, a film's efficiency would be 2.7%. With so indirect a gap a real film also absorbs with a phonon's help, as silicon does, and could be far more efficient.", "Spin–orbit coupling, which is left out, narrows the least direct gap by 0.31 eV, and may move the onsets by as much. The Abbe number would be lower, with the edge so near to blue light. A solar cell's efficiency could be far from this one."]}, "run_times": {"this_property": ["HSE06 single point with band energies (4 atoms, 108 k-points, bands at 1 k-point): 13 s on 16 vCPUs (AMD EPYC).", "r²SCAN+rVV10 single point with independent-particle optics (4 atoms, 196 k-points, 43 bands, k·p interpolation between the k-points): 16 s on 4 vCPUs (AMD EPYC).", "r²SCAN+rVV10 single point with independent-particle optics (4 atoms, 196 k-points, 1 k-point for the optics, 9 empty bands): 13 s on 4 vCPUs (AMD EPYC).", "Together these used 5.4 vCPU-minutes."]}}